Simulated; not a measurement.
{"material": "amorphous Hf₈₈Y₁₂ oxide", "nominal_atomic_percent": {"Hf": 29.93, "O": 65.99, "Y": 4.08}, "how_its_cells_were_made": "The learned potential PET-MAD-S 1.6 cooled 6 melts of about 100 atoms (starting temperature 4300 to 4500 K) at 95 to 280 K/ps, with its pressure corrected to DFT's, to 45% of their starting temperature, and then to 300 K in a few ps. VASP, in r²SCAN+rVV10 without spin, then relaxed each glass's atoms and volume at 0 K. Springs kept the hot anions from pairing. So fast a quench leaves more disorder than a real glass has, and the composition may really crystallise or unmix.", "cell": "Number 6 of 6. One cell's values scatter about the glass's.", "atoms_in_the_cell": {"Hf": 30, "O": 66, "Y": 4}, "structure": {"method": "A learned potential's quench, last relaxed in r²SCAN+rVV10 by our DFT code.", "cubic_cell_side_angstrom": 10.727, "positions_angstrom": {"Hf": [[5.83, 0.39, 8.27], [10.3, 8.22, 7.45], [4.39, 8.25, 7.18], [2.67, 5.02, 2.91], [0.07, 1.23, 10.15], [1.85, 1.49, 2.19], [7.67, 10.65, 0.26], [10.66, 4.12, 4.42], [0.24, 8.84, 10.65], [5.26, 5.73, 4.99], [7.87, 5.49, 6.86], [9.21, 0.64, 6.64], [0.23, 4.48, 0.13], [8.45, 6.59, 10.43], [6.74, 2.59, 5.86], [10.31, 3.57, 7.65], [3.75, 10.32, 4.77], [1.75, 10.59, 7.52], [2.07, 7.38, 5.03], [10.66, 6.83, 2.45], [5.12, 5.06, 0.27], [3.67, 8.16, 2.17], [2.53, 5.78, 8.04], [7.29, 8.82, 6.26], [10.12, 9.72, 3.78], [8.31, 1.49, 2.86], [7.17, 8.39, 2.65], [4.66, 3.42, 8.31], [3.42, 0.21, 10.3], [7.87, 5.11, 2.95]], "O": [[3.8, 10.05, 8.27], [9.62, 10.24, 10.25], [7.15, 4.56, 4.89], [3.61, 1.28, 3.68], [1.96, 1.07, 9.14], [9.19, 1.55, 0.93], [6.02, 3.75, 9.73], [3.39, 9.04, 0.41], [1.7, 3.11, 3.47], [9.94, 3.06, 9.64], [0.13, 9.93, 6.22], [9.09, 3.3, 3.31], [1.33, 10.68, 0.56], [8.7, 7.28, 6.62], [2.7, 0.76, 6.04], [10.6, 1.28, 7.97], [8.5, 2.65, 6.89], [3.72, 7.29, 8.78], [1.02, 2.64, 0.7], [6.5, 6.58, 3.55], [0.69, 4.87, 2.1], [7.49, 1.09, 9.27], [5.07, 1.94, 6.79], [5.62, 10.39, 10.3], [5.31, 9.4, 5.61], [8.45, 6.85, 1.87], [6.22, 6.98, 6.4], [4.77, 6.83, 1.14], [1.99, 6.93, 2.29], [3.66, 6.48, 6.29], [0.87, 4.83, 8.85], [7.11, 0.48, 6.51], [1.55, 5.4, 4.65], [6.14, 9.0, 8.09], [8.6, 5.15, 8.67], [9.15, 0.71, 4.62], [3.78, 4.13, 1.53], [2.74, 8.98, 6.22], [6.54, 6.33, 10.05], [6.64, 1.96, 3.97], [9.59, 5.76, 3.81], [10.46, 8.8, 1.93], [8.14, 8.8, 4.41], [5.35, 9.17, 2.75], [3.07, 4.05, 7.17], [6.78, 1.48, 1.36], [3.69, 4.82, 9.53], [3.82, 6.64, 3.82], [8.73, 9.61, 7.45], [9.02, 4.77, 0.65], [0.64, 0.4, 3.25], [6.54, 4.21, 1.65], [0.63, 2.97, 6.01], [9.54, 7.84, 9.3], [9.67, 4.81, 6.18], [3.61, 1.33, 1.17], [8.31, 10.2, 2.36], [4.52, 1.66, 9.23], [1.03, 9.1, 8.76], [0.08, 6.7, 0.32], [6.02, 4.32, 6.98], [0.26, 7.94, 4.29], [4.3, 4.07, 4.24], [1.13, 6.96, 6.93], [7.37, 8.61, 0.48], [2.68, 9.08, 3.72]], "Y": [[5.09, 2.45, 2.42], [7.84, 3.05, 10.53], [5.34, 8.22, 10.17], [2.82, 2.79, 5.4]]}}, "density": {"method": "The volume that VASP's r²SCAN+rVV10 gave after the learned potential's quench.", "known_error": "It was 4% from the measured density (root mean square) in 45 oxide glasses and dense films.", "g_per_cm3": 9.1}, "thermal_conductivity": {"method": "Calculated by the harmonic theory of Allen and Feldman, in r²SCAN+rVV10 without spin, by our plane-wave PAW DFT code. That relaxed the cell's atoms again at its volume, to 0.003 eV/Å, and found its force constants by perturbation theory, at 500 eV and Γ. They were interpolated to 4×4×4 wavevectors, with the long-ranged forces of the Born charges. A mode's diffusivity sums its couplings to the others by the heat flux, and we gave that sum's delta function a Gaussian's standard deviation of 1.1 meV, which is four spacings of the lower half of the modes. The modes have Bose–Einstein statistics, and the structure is frozen at every temperature. Anharmonicity, the long free paths of sound waves, any electrons' heat and a film's interfaces are left out.", "known_error": "It usually reads low, and it failed its check on films. For about 55 bulk oxide glasses at room temperature, it gave a median 0.8 of the measured value, and 0.65 to 1.1 for eight in ten. About a quarter of those were measured as diffusivities, which we multiplied by our own heat capacities. For 19 oxide and nitride films the median was 0.8 too, but that range was 0.5 to 1.6, and it predicted the changes between one laboratory's films no better than assuming none. In–Zn and In–Ga–Zn oxides read 0.45 to 0.75, and no oxide of Hf or Zr could be checked. Other temperatures are nearly unchecked, and the cold values can be much lower still, as Si₃N₄'s was at 100 K.", "at_300_k_w_per_m_k": 0.863, "along_x_y_and_z_at_300_k_w_per_m_k": [0.858, 0.89, 0.841], "by_temperature_w_per_m_k": {"100 K": 0.421, "150 K": 0.586, "200 K": 0.71, "250 K": 0.799, "300 K": 0.863, "400 K": 0.942, "500 K": 0.985, "600 K": 1.01}}, "dielectric_response": {"method": "Perturbation theory in r²SCAN+rVV10 by our DFT code, on a shifted 2×2×2 mesh, with the ions' part from the harmonic modes at Γ. One soft mode can dominate that part in a cell.", "known_error": "These weren't themselves checked against measurements. In 356 oxide cells both constants were a median 2% above those of a method in VASP, whose static constant erred by about 25% against measured oxides. That one was 1.6 to 1.8 times too high for five of nine films with much La or Zr, and only 0.4 to 0.6 of the four highest measured constants, those of Nb₂O₅, SrTa₂O₆, LaLuO₃ and a bismuth borate.", "electronic_dielectric_constant": 4.35, "static_dielectric_constant": 19.2, "mean_born_charges_e": {"Hf": 4.94, "O": -2.48, "Y": 3.93}}, "notes_on_the_results": {"remarks": ["1 of the 6 melts showed Bragg peaks at first, and ended amorphous only when cooled again, faster."]}, "run_times": ["r²SCAN+rVV10 relaxation, perturbation theory with a field and Allen–Feldman sums in our DFT code (100 atoms): 850 s on 16 vCPUs (AMD EPYC)."]}